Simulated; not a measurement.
{"step": "Ir(acac)3* + H* → Ir(acac)2* + Hacac*", "covered_by": "H*, 10 in the cell, or 5.5 a nm²", "abbreviations": {"Hacac": "acetylacetone (enol), C5H8O2", "acac": "acetylacetonate, C5H7O2"}, "face": "Ir(211)", "about": "Part of a network of reactions for the thermal atomic layer deposition of Ir on itself. The slab was cut from the crystal at rev-vdW-DF2's lattice (a = 3.859 Å), and is 8.5 Å thick, with its lowest 50% of atoms held. It has (111) terraces three atoms wide, between (100) steps. In rev-vdW-DF2's tests of this slab with Cl, CO and an adatom, a finer k-mesh than the energies' moved an energy of adsorption by up to 0.008 eV (0.4%), a wider cell (where the site was the same) by 0.009 eV (0.5%), and more held layers by 0.02 eV (1.2%), where the percentages are of those energies' mean size.", "method": "Plane-wave PAW DFT in our DFT code. rev-vdW-DF2 made the structures and vibrations, from starts that learned potentials proposed, and r²SCAN+rVV10, optB88-vdW and RPBE are single points on those structures. optB88-vdW is close kin to rev-vdW-DF2, so their agreement shows little. RPBE has no dispersion, so it binds large fragments too weakly, to the slab and to each other. A star marks what is adsorbed. Energies are electronic, with no zero-point energy unless they say so. PET-MAD ran with D3 dispersion. The slab is Ir120, with its lowest 60 atoms held, in a cell of 1.82 nm² by 30 Å, with a dipole correction. Its k-mesh is 2×2 shifted for structures and 2×2 shifted for energies, which are extrapolated from a Gaussian smearing of 0.2 eV. Each energy had a search for lower electronic states. rev-vdW-DF2's also tested for a magnet, and the other methods have spin only where it found one. In a bond or a structure the slab's atoms are marked (s) and the layer's (l), and z is from the slab's highest atom under the layer alone. Atoms count as bonded within 1.22 times the sum of their covalent radii plus 0.1 Å, and hollows of different stacking aren't told apart. Wavenumbers are with the slab held still, so by the reduced mass the stretch of a bond to one of its atoms is too low, by up to about half where that atom is much the lighter. The layer is held still too, so the stretch of a heavy atom's bond to one of its light atoms can be several times too low. The layer's copies are spectators, and whatever the equation names is added to them. Every structure has that same count, which stay whole on the slab but are arranged anew, and its energy is taken against the layer alone, as its own search arranged it, which needn't be the lowest way. What is added can squeeze the spectators into the rest of a small cell, which can cost more than on a wide face at this coverage. Only a metal atom that is added, bare or in a complex, may bond to spectators, and not if one of its ligands is their like. Any other bond to one counts as another species, and so as another step. Whether such a layer would form, or last at a process's temperature, isn't tested here. Each reactant and product is at its lowest found, in a cell of its own with the whole layer. But Ir(acac)3* was sought by landing the free molecule, so a lower form may lie behind a barrier. A path may pass through such a form, and the values still count from the given one.", "the_layer_alone_in_rev-vdW-DF2": {"copies_by_their_bonds": {"H to 2 Ir": 10}}, "search": "The learned potential PET-MAD began 64 scans, and refined the lowest. DFT tried 4 of its lowest paths, and a lower one may exist. Moves between sites, of the spectators too, are taken to be faster than the step.", "known_errors": ["Against 15 barriers of small molecules on Ru, Rh, Ir and NiAl, derived from measurements (three are those of functionals that match molecular beams, one of them RPBE), the mean absolute error was 0.41 eV (46% of the mean size) in rev-vdW-DF2, 0.50 (55%) in r²SCAN+rVV10, 0.35 (39%) in optB88-vdW and 0.16 (18%) in RPBE. On average rev-vdW-DF2 put the 7 from the gas 0.56 eV (77%) too low, the 5 splittings on the surface 0.29 eV (31%) too low and the 3 recombinations 0.28 eV (22%) too high. In rev-vdW-DF2, 29 differences between them of over 0.2 eV (0.87 on average) were 58% off, and 86% had the right sign. So rev-vdW-DF2 missed our pass mark (0.2 eV and 25%, with differences under 50% off and 85% right in sign). RPBE met it. Trends between faces are barely tested. No measured case had a halogen, a precursor or a large ligand, or was on Mo or a silicide.", "In all 26 whole reactions that were checked against tabulated enthalpies (of metal halides, carbonyls and RuO₄), all four methods put the way from the gaseous precursor to the film too far uphill, by a mean 1.6 to 1.9 eV a molecule (47% to 57% of the mean size). Their spread doesn't show this error, and how it's shared among the steps is unknown.", "That check is of clean faces. Among spectators only two values were checked, water's binding among O on Ru and CO's barrier to burning among O on Rh (with 0.44 of a layer, against the measured 0.5), and the mean absolute error was 0.18 eV (20% of the mean size) in rev-vdW-DF2, 0.33 (37%) in r²SCAN+rVV10, 0.18 (21%) in optB88-vdW and 0.27 (30%) in RPBE. These are too few for a pass.", "A lower arrangement may exist. A fragment that is no step's reactant has seldom had such a start.", "Of 161 random states and tops on covered faces, a search twice as long from another seed found one lower by over 0.1 eV for 29 (18%), by 1.12 eV at most, and only a higher one for 25. It found one for 1 of the 2 that had none.", "In 14 random cases with no spin in the narrower cells, VASP's r²SCAN+rVV10 gave the saddles' heights over their two ends within 0.008 eV of this program's on average (1.0% of their mean size), and 0.04 eV at worst."], "outcome": "On the lowest proposed path DFT couldn't converge this step's saddle, so the barrier is only an estimate, which may be too high or too low. The top is no stationary point: DFT relaxed it with its reacting coordinates held where PET-MAD's path was highest, and with springs on any other bond within the adsorbate that was about to part. ", "in_rev-vdW-DF2": {"apart": {"Ir(acac)3*": "C to 1 Ir (×3); O to 1 Ir", "H*": "H to 2 Ir"}, "at_the_top": {"bonds_to_the_slab_Å": {"C6–Ir(s)": [2.19], "O7–Ir(s)": [2.1], "C8–Ir(s)": [2.15], "C20–Ir(s)": [2.24], "O21–Ir(s)": [2.02], "C22–Ir(s)": [2.2], "H44–Ir(s)": [1.69, 1.74, 1.79, 1.8]}, "own_bonds_Å": {"C2–C6": 1.52, "Ir1–O7": 2.13, "C6–O7": 1.45, "C6–C8": 1.51, "C8–C10": 1.44, "C10–C11": 1.5, "Ir1–O15": 2.02, "C10–O15": 1.28, "C16–C20": 1.5, "Ir1–O21": 2.08, "C20–O21": 1.41, "C20–C22": 1.44, "C22–C24": 1.45, "C24–C25": 1.5, "Ir1–O29": 2.06, "C24–O29": 1.28, "C30–C34": 1.5, "Ir1–O35": 2.01, "C34–O35": 1.29, "C34–C36": 1.4, "C36–C38": 1.41, "C38–C39": 1.5, "Ir1–O43": 2.0, "C38–O43": 1.28}, "bader_charge_e": -0.51, "bader_charges_e": {"Ir1": 1.52, "C2": 0.03, "C6": 0.35, "O7": -0.93, "C8": -0.14, "C10": 0.75, "C11": 0.02, "O15": -1.06, "C16": 0.04, "C20": 0.41, "O21": -0.97, "C22": -0.1, "C24": 0.78, "C25": 0.0, "O29": -1.05, "C30": 0.03, "C34": 0.7, "O35": -1.04, "C36": -0.05, "C38": 0.73, "C39": 0.02, "O43": -1.03}, "work_function_eV": {"the_layer_alone": 5.71, "with_it": 3.95}, "wavenumbers_cm-1": "14 33 44 51 61 68 77 81 85 88 102 128 132 142 168 170 173 188 198 207 223 227 229 242 247 255 264 275 286 289 299 311 330 352 386 392 397 432 439 443 461 470 529 532 540 576 593 616 622 647 649 671 678 698 749 778 787 818 833 887 920 923 943 945 957 985 988 1001 1002 1011 1012 1014 1016 1019 1022 1055 1087 1094 1127 1154 1189 1191 1194 1240 1261 1317 1335 1338 1344 1349 1351 1353 1377 1395 1405 1409 1409 1413 1414 1416 1419 1420 1424 1428 1430 1448 1452 1473 1511 1525 1551 2573 2911 2914 2919 2947 2947 2949 2981 2991 2998 3007 3010 3012 3030 3032 3036 3042 3046 3054 3056 3108", "to_the_nearest_spectators_Å": ["H27–H(l) 2.18", "H5–H(l) 2.36", "H5–H(l) 2.57"]}}, "notes": ["Some of the clean face's values are from a cell of another width.", "The clean face's top is no saddle.", "The two faces' tops are bound in unlike ways, so their difference includes a change of path."], "run_times": ["a search for a fragment's layers with the learned potential PET-MAD (163 atoms): 3,599 s on 16 vCPUs (AMD EPYC).", "anneals by molecular dynamics, and relaxations with a learned potential, and not DFT (130 atoms): 64 s on one shared H100.", "relaxations with a learned potential, and not DFT (130 atoms): 1 s on one shared H100.", "rev-vdW-DF2 relaxation of a slab in our DFT code, 4 runs (130 atoms): 131 to 173 s each on 16 vCPUs (AMD EPYC).", "rev-vdW-DF2 single point on a slab in our DFT code, with a search for lower electronic states, 4 runs (130 to 174 atoms): 92 to 884 s each on 16 vCPUs (AMD EPYC, Intel Xeon).", "a search for a fragment's poses with the learned potential PET-MAD (163 atoms): 3,095 s on 16 vCPUs (AMD EPYC).", "a search for a step's saddles with the learned potential PET-MAD, 2 runs (164 to 174 atoms): 6,847 to 10,945 s each on 16 vCPUs (Intel Xeon).", "a search for a fragment's poses among spectators with the learned potential PET-MAD (173 atoms): 1,649 s on 16 vCPUs (AMD EPYC).", "rev-vdW-DF2 search for a saddle and its ends in our DFT code, with the learned potential PET-MAD choosing the steps (174 atoms): 36,883 s on 16 vCPUs (Intel Xeon).", "r²SCAN+rVV10 single point on a slab in our DFT code, with a search for lower electronic states, 2 runs (130 to 174 atoms): 261 to 625 s each on 16 vCPUs (AMD EPYC, Intel Xeon).", "optB88-vdW single point on a slab in our DFT code, with a search for lower electronic states, 2 runs (130 to 174 atoms): 151 to 191 s each on 16 vCPUs (AMD EPYC, Intel Xeon).", "RPBE single point on a slab in our DFT code, with a search for lower electronic states, 2 runs (130 to 174 atoms): 80 to 354 s each on 16 vCPUs (AMD EPYC, Intel Xeon).", "rev-vdW-DF2 force constants of an adsorbate by finite differences in our DFT code, 8 runs (174 atoms): 1,368 to 5,743 s each on 16 vCPUs (AMD EPYC, Intel Xeon)."]}